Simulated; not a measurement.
{"formula": "Tl3AgF6", "space_group": "C2/m", "property": "relaxed structure and formation energy", "method": {"name": "r²SCAN", "program": "our DFT code", "known_error": "On oxides and halides in our tests, it missed measured formation enthalpies by 0.07 eV per atom and volumes by 1% on average. Its competing phases and elements may have used any of our builds. Put on one zero, their energies agreed within 0.13 meV per atom in nine of ten, but about one magnetic run in fifty ended in another state."}, "notes": ["DFT took every step of the relaxation. No distortion of lower symmetry was looked for, except any that an order of spins or orbitals brings, so the crystal may be unstable against one.", "The values with spin–orbit coupling rest on a further run, with no atom moved. All the others leave it out. In our tests on six compounds, our DFT code and VASP differed by 0.01 eV per atom on average in the coupling's effect on the formation energy.", "The hull is built from a list of measured and predicted phases of these elements, in the same method. Most of those were relaxed by a learned potential and then loosely by DFT, which in a few left the potential's cell as it was.", "In our tests the cohesive energies of 22 transition metals missed by 0.4 eV per atom on average, and a compound carries its elements' errors in proportion.", "Without spin–orbit coupling, which lowers free atoms of Tl, Pb, Bi and Po, the cohesive energy is too high.", "A label such as Tl1 counts that element's sites, in the structure's order.", "The formation energy is relative to hcp Tl, fcc Ag and F₂ molecules.", "r²SCAN puts Cu's and Ag's filled d levels too high, so such a compound's gap is typically 1 to 2 eV too narrow, and can close."], "caution": "Some of these results are doubtful; see the notes after them.", "values": {"formation_energy_eV_per_atom": -1.841, "energy_above_hull_meV_per_atom": 0, "cohesive_energy_eV_per_atom": 3.28, "band_gap_eV": 2.22, "gap_is_direct": true, "least_direct_gap_eV": 2.22, "density_g_per_cm3": 7.78, "volume_Å3_per_atom": 17.82, "magnetic_order": "none", "formation_energy_with_spin_orbit_eV_per_atom": -1.788, "band_gap_with_spin_orbit_eV": 2.19, "least_direct_gap_with_spin_orbit_eV": 2.19, "dimensions_of_bonding": 3, "is_polar": false, "nearest_neighbours_Å": {"Tl–F": 2.17, "Ag–F": 2.38}, "neighbours": {"Tl1": "6 F (2 at 2.17 and 4 at 2.19 Å) [TlF₆ octahedron]", "Tl2": "7 F at 2.76 to 3.14 Å [4 more F at 3.50 to 3.59 Å]", "Ag": "6 F (2 at 2.38 and 4 at 2.41 Å) [AgF₆ octahedron, angles 80 to 100°]", "F1": "4 Tl (1 at 2.17, 1 at 2.80 and 2 at 3.14 Å) and 1 Ag at 2.38 Å", "F2": "3 Tl (1 at 2.19, 1 at 2.76 and 1 at 2.83 Å) and 1 Ag at 2.41 Å"}, "shortest_distances_of_other_pairs_Å": {"Tl–Ag": 3.77, "Tl–Tl": 3.81}, "lowest_mixture_of_other_formulas": [{"formula": "Tl3F5", "space_group": "Pnma", "share_of_atoms": 0.743, "formation_energy_eV_per_atom": -2.007, "structure_is_from": "Alexandria"}, {"formula": "TlAg2F5", "space_group": "Pnma", "share_of_atoms": 0.171, "formation_energy_eV_per_atom": -1.617, "structure_is_from": "Alexandria"}, {"formula": "Ag2F", "space_group": "P-3m1", "share_of_atoms": 0.086, "formation_energy_eV_per_atom": -0.847, "structure_is_from": "the Materials Project"}], "energy_above_that_mixture_meV_per_atom": 0}, "structure": {"cell": {"a": 10.946, "b": 6.151, "c": 6.553, "beta": 126.13}, "sites": [["Tl", "2a", 0, 0, 0], ["Tl", "4i", 0.2459, 0, 0.757], ["Ag", "2d", 0, 0.5, 0.5], ["F", "4i", 0.237, 0, 0.3212], ["F", "8j", 0.0543, 0.2476, 0.8252]], "relaxed_in": "r²SCAN", "before_relaxation": {"source": "a calculated one from the Alexandria database", "space_group": "P2_1/c", "cell": {"a": 6.408, "b": 6.51, "c": 11.07, "beta": 124.86}, "sites": [["Tl", "2a", 0, 0, 0], ["Tl", "4e", 0.2616, 0.0387, 0.752], ["Ag", "2d", 0.5, 0, 0.5], ["F", "4e", 0.1564, 0.0265, 0.238], ["F", "4e", 0.2398, 0.7252, 0.0456], ["F", "4e", 0.3162, 0.1963, 0.0377]]}}, "notes_on_the_results": {"notes": ["The crystal's relaxation began in space group P2_1/c with 20 atoms in the primitive cell, and ended within 0.03 Å of the higher symmetry of space group C2/m.", "Through its 6 F, Tl1 shares edges with 6 Tl, and corners with 2 Tl (Tl–F–Tl 107°) and 6 Ag. Through its 7 F, Tl2 shares edges with 7 Tl and 3 Ag, and corners with 3 Tl and 1 Ag. Through its 6 F, Ag shares edges with 6 Tl, and corners with 8 Tl.", "Another structure of this formula, one from Alexandria in space group P2_1/c, is level with the crystal, and has nearly the same volume.", "No moments survive from a start with parallel spins.", "The band gap is direct, at Γ."]}, "run_times": {"relaxation_and_ground_state": ["The learned potential PET-MAD, first guess at the structure, which DFT may not use (20 atoms): 13 s on 4 vCPUs (AMD EPYC).", "Our DFT code, r²SCAN single point, 4 runs: from 7 s (10 atoms, 45 k-points) to 28 s (20 atoms, 24 k-points, spin-polarised) on 4 vCPUs (Intel Xeon), summing to 72 s.", "Our DFT code, r²SCAN relaxation, 8 runs: from 5 s (20 atoms, 24 k-points, 2 steps) to 17 s (20 atoms, 24 k-points, 10 steps) on 16 vCPUs, summing to 97 s.", "Our DFT code, r²SCAN relaxation (10 atoms, 48 k-points, 2 steps): 13 s on 4 vCPUs (Intel Xeon).", "Our DFT code, r²SCAN single point with band energies, 2 runs (10 atoms, 48 k-points): 6 s (bands at 5 k-points) and 23 s (bands at 106 k-points) on 4 vCPUs.", "Our DFT code, r²SCAN+SOC single point with band energies (10 atoms, 45 k-points, bands at 10 k-points): 7 s on 16 vCPUs (AMD EPYC).", "Together these used 36 vCPU-minutes."]}}